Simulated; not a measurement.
{"material": "amorphous SiO₂/largely crystalline HfO₂ with an oxide layer of 50% Ra and 50% Th", "family": "dipole layers between amorphous silica and largely crystalline hafnia", "design": {"dopant": "Ra", "codopant": "Th", "share": 50}, "added_cations_1e14_per_cm2": {"Ra": 3.63, "Th": 3.63}, "method": "Learned potentials made this structure. NEP89 quenched the two films, and PET-MAD relaxed them, and then, with every mass set to 25 u, melted the middle of the stack at 5000 K, held it at 3200 K for 4.5 ps, cooled it to 1400 K in 9 ps and then to 100 K, and relaxed it. r²SCAN at 500 eV (PAW, Γ point, dipole correction) then relaxed it for up to 12 steps, towards 0.12 eV/Å. Atoms tagged 0 stayed where the potentials put them, and those tagged 2 moved as one body. The undoped stacks' and crystalline oxides' values were calculated beforehand in the DFT code, with the same PAW files. A threshold shift is the vacuum step of a blank, which is the same stack with a layer of HfO₂, less this stack's.", "check_against_measurements": "This method missed its check: for six elements, differences between mean shifts were 0.32 V off, where 0.25 was allowed and predicting no change gives 0.44. That supports a large change's direction, and not its size. The other quantities are unchecked. No measured shift was compared for Ra. No measured shift was compared for Th.", "limits": "There is no silicon channel, gate metal or fixed charge, and the layer was put at the interface by hand. The potentials have no explicit long-range electrostatics. PET-MAD's energies favour large dipoles more than r²SCAN's do, so it probably exaggerates differences between layers. The slab's free faces can set its gap. The melt's height is fixed by an assumed volume for each oxide, which the added thickness mostly repeats.", "note": "This is one small glass. Its step scatters from glass to glass by 0.6 to 1.2 V, depending on the layer, so only the mean of many is a prediction. A state's shares are as the DFT code divides it among the atoms, and another division would give other shares.", "zero_of_the_shifts": "The blank only adds HfO₂ to HfO₂, which should shift nothing, yet its vacuum step lies 0.26 ± 0.05 V from that of the stack with no layer, for an unknown cause. So the zero of these shifts is unsure by about that much, and those from the blank were mostly more negative than the measured ones.", "threshold_shift_of_all_cells_V": {"mean": -0.759, "standard_error": 0.076, "cells": 128, "mean_from_the_stack_with_no_layer": -0.494}, "r2SCAN": {"vacuum_step_hafnia_less_silica_eV": -0.932, "slab_gap_eV": 3.767, "highest_filled_state_shares": {"Si": 0.01, "O": 0.94, "Hf": 0.01, "Ra": 0.02, "Th": 0.02}, "lowest_empty_state_shares": {"Si": 0.02, "O": 0.46, "Hf": 0.05, "Ra": 0.42, "Th": 0.05}, "threshold_shift_V": -0.684, "largest_force_left_eV_per_angstrom": 0.082, "dopants": {"Ra": {"effective_coordination_number": 4.52, "oxygen_bond_angstrom": 2.669, "share_of_its_oxygens_on_Si": 0.41, "share_of_its_oxygens_on_Hf": 0.59}, "Th": {"effective_coordination_number": 5.44, "oxygen_bond_angstrom": 2.3, "share_of_its_oxygens_on_Si": 0.4, "share_of_its_oxygens_on_Hf": 0.5}}, "Si_O_Si_bridges": 42, "oxygens_on_one_Si": 12, "O_O_bonds": 0}, "structure_from_the_learned_potentials": {"cell_angstrom": [10.5, 10.5, 30.0], "elements": "Si O Si O O O O O O Si O O O O Si Si O Si O Si O O O O Si O Si Si O O Si O O Si Si Si O O O Si O Si O O O Si Si Si Si O O O O O O O O O O O Si Si O O Si O O Si O O O O Hf O O O O O O O O O O O Hf Hf Hf O Hf O O O O O Hf Hf O O Hf O Hf O O O Hf O O O O Hf Hf O O Hf O O O O Hf Hf O O Hf Hf O O Hf O O Hf O O O Hf Hf O O O Hf O Hf O Hf O O O O Ra O O Th Th Ra O Ra Th O O O O O Th Ra O", "tags": "11101010110010101110000110000110000010011010110111100110111000100001110011112122211211121222111221212222121122212221211121121112211112211221222211111111111111111111", "positions_angstrom": [[5.052, 7.689, 13.632], [1.639, 2.878, 10.381], [10.378, 8.031, 11.213], [9.895, 1.526, 6.184], [5.886, 4.049, 12.71], [2.95, 8.216, 5.462], [7.178, 7.161, 16.669], [3.954, 6.67, 8.887], [8.262, 4.949, 12.485], [1.989, 3.386, 13.35], [7.539, 0.433, 5.416], [5.524, 9.154, 5.387], [9.193, 6.964, 11.245], [8.316, 4.594, 7.828], [9.155, 0.301, 11.078], [4.426, 3.384, 8.71], [3.552, 3.245, 12.873], [6.983, 5.279, 8.53], [1.411, 1.926, 13.519], [0.412, 2.685, 6.727], [1.203, 8.597, 7.373], [1.874, 0.763, 8.352], [1.94, 2.366, 6.311], [6.375, 6.748, 8.02], [8.732, 5.439, 11.045], [10.326, 4.081, 6.162], [7.068, 9.426, 5.857], [8.041, 10.284, 8.457], [0.317, 2.795, 8.356], [5.303, 8.34, 10.022], [1.173, 3.777, 16.32], [9.375, 7.399, 7.408], [2.1, 6.208, 6.956], [9.219, 7.242, 5.79], [4.06, 9.236, 6.117], [2.875, 1.327, 7.162], [0.353, 2.351, 16.202], [3.12, 4.274, 8.382], [8.546, 5.795, 5.465], [6.911, 5.197, 13.32], [3.615, 6.866, 13.633], [1.636, 7.568, 6.184], [7.27, 4.937, 14.864], [5.764, 4.244, 8.357], [7.443, 5.405, 10.069], [4.552, 3.954, 11.761], [8.265, 1.59, 6.293], [5.179, 7.774, 8.551], [1.06, 4.386, 10.692], [4.094, 5.43, 11.343], [7.952, 10.288, 10.057], [0.289, 7.352, 5.257], [3.415, 0.221, 6.118], [9.963, 4.528, 10.512], [1.234, 7.568, 11.964], [9.588, 9.929, 8.121], [5.352, 8.455, 14.997], [4.589, 3.092, 10.346], [8.707, 1.237, 12.24], [7.849, 1.303, 7.871], [10.303, 8.498, 8.171], [2.657, 5.803, 8.431], [1.685, 5.67, 9.783], [7.112, 9.356, 7.489], [8.732, 4.411, 6.284], [4.313, 8.902, 7.668], [8.168, 8.371, 5.256], [0.97, 1.743, 9.374], [0.249, 4.914, 17.023], [0.293, 8.178, 9.658], [4.19, 2.051, 7.807], [7.878, 3.098, 5.791], [4.277, 10.054, 19.083], [5.999, 0.695, 18.956], [0.774, 5.836, 21.071], [1.374, 4.536, 12.309], [0.742, 4.249, 24.743], [9.774, 6.25, 14.662], [4.243, 4.25, 24.743], [0.743, 9.498, 24.744], [9.495, 1.84, 22.734], [4.243, 1.034, 20.951], [2.223, 6.147, 18.881], [7.743, 9.497, 24.743], [1.18, 8.23, 17.732], [0.784, 4.759, 19.24], [5.979, 7.434, 20.573], [4.244, 9.498, 24.743], [2.585, 7.426, 20.578], [5.994, 9.815, 22.924], [5.992, 1.842, 22.734], [9.494, 9.815, 22.923], [7.89, 8.264, 20.245], [4.266, 8.651, 20.9], [0.836, 1.352, 17.909], [2.493, 8.348, 24.314], [4.24, 7.058, 24.681], [9.429, 5.608, 19.255], [9.494, 3.098, 24.316], [9.606, 0.756, 18.722], [4.244, 5.683, 23.213], [7.746, 4.249, 24.744], [7.746, 7.056, 24.684], [4.245, 1.808, 24.69], [9.467, 7.123, 20.642], [2.493, 4.567, 22.925], [2.862, 8.566, 18.882], [0.761, 0.706, 21.136], [9.494, 4.562, 22.921], [5.994, 3.098, 24.317], [9.494, 8.347, 24.315], [7.767, 0.539, 21.098], [0.744, 7.056, 24.688], [4.245, 0.436, 23.218], [2.488, 7.094, 22.73], [9.906, 7.565, 17.098], [0.744, 1.807, 24.689], [2.199, 3.408, 17.543], [7.544, 4.666, 19.372], [8.744, 5.985, 16.322], [2.495, 1.845, 22.736], [8.056, 2.998, 20.412], [9.458, 1.543, 20.567], [2.494, 3.1, 24.318], [0.988, 10.093, 17.048], [7.911, 4.359, 17.434], [2.361, 1.882, 20.676], [5.995, 4.566, 22.926], [5.994, 7.091, 22.732], [6.224, 1.777, 20.548], [4.145, 6.062, 20.938], [0.377, 2.77, 19.559], [2.531, 3.778, 20.268], [7.745, 0.433, 23.216], [0.743, 5.685, 23.214], [4.346, 9.91, 17.083], [4.6, 5.194, 16.794], [7.744, 1.806, 24.686], [0.745, 0.435, 23.217], [6.015, 6.015, 19.085], [7.746, 5.682, 23.214], [9.497, 7.091, 22.732], [5.994, 8.348, 24.314], [2.495, 9.819, 22.926], [9.788, 9.428, 11.783], [7.659, 5.864, 21.118], [4.642, 8.834, 12.551], [6.04, 3.168, 16.095], [1.214, 9.096, 14.311], [5.81, 3.364, 19.35], [4.062, 4.688, 18.892], [4.892, 7.487, 16.932], [7.936, 9.417, 17.87], [10.448, 0.865, 10.226], [9.945, 0.512, 14.291], [3.503, 7.501, 11.185], [2.592, 0.969, 18.898], [1.832, 4.184, 14.852], [6.237, 6.678, 13.135], [2.432, 7.47, 16.349], [0.504, 8.139, 19.82], [1.301, 6.951, 14.368], [3.272, 10.474, 14.748], [5.654, 8.502, 18.832]]}, "structure_after_r2SCAN": {"cell_angstrom": [10.5, 10.5, 30.0], "elements": "Si O Si O O O O O O Si O O O O Si Si O Si O Si O O O O Si O Si Si O O Si O O Si Si Si O O O Si O Si O O O Si Si Si Si O O O O O O O O O O O Si Si O O Si O O Si O O O O Hf O O O O O O O O O O O Hf Hf Hf O Hf O O O O O Hf Hf O O Hf O Hf O O O Hf O O O O Hf Hf O O Hf O O O O Hf Hf O O Hf Hf O O Hf O O Hf O O O Hf Hf O O O Hf O Hf O Hf O O O O Ra O O Th Th Ra O Ra Th O O O O O Th Ra O", "tags": "11101010110010101110000110000110000010011010110111100110111000100001110011112122211211121222111221212222121122212221211121121112211112211221222211111111111111111111", "positions_angstrom": [[5.104, 7.728, 13.636], [1.638, 2.884, 10.38], [10.404, 8.033, 11.223], [9.895, 1.526, 6.184], [5.893, 4.09, 12.72], [2.95, 8.216, 5.462], [7.202, 7.284, 16.713], [3.954, 6.67, 8.887], [8.272, 4.947, 12.488], [1.986, 3.386, 13.395], [7.539, 0.433, 5.416], [5.524, 9.154, 5.387], [9.215, 6.97, 11.282], [8.316, 4.594, 7.828], [9.147, 0.298, 11.1], [4.426, 3.384, 8.71], [3.55, 3.293, 12.905], [6.983, 5.281, 8.532], [1.448, 1.918, 13.569], [0.412, 2.685, 6.727], [1.203, 8.597, 7.373], [1.874, 0.763, 8.352], [1.94, 2.366, 6.311], [6.365, 6.738, 7.984], [8.741, 5.452, 11.055], [10.326, 4.081, 6.162], [7.068, 9.426, 5.857], [8.041, 10.284, 8.457], [0.317, 2.795, 8.356], [5.344, 8.332, 10.004], [1.147, 3.783, 16.398], [9.375, 7.399, 7.408], [2.1, 6.208, 6.956], [9.219, 7.242, 5.79], [4.06, 9.236, 6.117], [2.875, 1.327, 7.162], [0.325, 2.361, 16.301], [3.12, 4.274, 8.382], [8.546, 5.795, 5.465], [6.934, 5.215, 13.347], [3.667, 6.903, 13.624], [1.636, 7.568, 6.184], [7.299, 4.98, 14.889], [5.764, 4.244, 8.357], [7.462, 5.455, 10.058], [4.555, 3.967, 11.78], [8.265, 1.59, 6.293], [5.182, 7.763, 8.545], [1.059, 4.39, 10.712], [4.086, 5.427, 11.325], [7.96, 10.273, 10.053], [0.289, 7.352, 5.257], [3.415, 0.221, 6.118], [9.965, 4.541, 10.508], [1.261, 7.564, 11.961], [9.588, 9.929, 8.121], [5.36, 8.491, 15.006], [4.59, 3.102, 10.353], [8.66, 1.206, 12.265], [7.849, 1.303, 7.871], [10.303, 8.498, 8.171], [2.657, 5.803, 8.431], [1.685, 5.662, 9.78], [7.112, 9.356, 7.489], [8.732, 4.411, 6.284], [4.313, 8.902, 7.668], [8.168, 8.371, 5.256], [0.961, 1.746, 9.383], [0.238, 4.934, 17.099], [0.28, 8.156, 9.65], [4.19, 2.051, 7.807], [7.878, 3.098, 5.791], [4.301, 10.113, 19.15], [6.008, 0.779, 19.064], [0.775, 5.875, 21.209], [1.351, 4.52, 12.337], [0.747, 4.348, 24.869], [9.771, 6.447, 14.778], [4.248, 4.349, 24.869], [0.748, 9.598, 24.869], [9.5, 1.939, 22.86], [4.257, 1.097, 21.092], [2.202, 6.196, 18.988], [7.748, 9.596, 24.868], [1.216, 8.25, 17.83], [0.778, 4.8, 19.349], [5.997, 7.518, 20.683], [4.249, 9.597, 24.869], [2.595, 7.51, 20.7], [5.999, 9.914, 23.049], [5.997, 1.941, 22.86], [9.499, 9.914, 23.048], [7.91, 8.319, 20.405], [4.266, 8.728, 21.028], [0.853, 1.375, 18.001], [2.498, 8.447, 24.44], [4.245, 7.157, 24.807], [9.439, 5.633, 19.415], [9.499, 3.197, 24.442], [9.644, 0.809, 18.857], [4.249, 5.782, 23.339], [7.75, 4.348, 24.87], [7.751, 7.155, 24.81], [4.25, 1.907, 24.816], [9.494, 7.183, 20.756], [2.498, 4.666, 23.051], [2.899, 8.588, 18.971], [0.77, 0.783, 21.281], [9.499, 4.661, 23.047], [5.999, 3.197, 24.442], [9.499, 8.446, 24.44], [7.777, 0.623, 21.23], [0.748, 7.155, 24.813], [4.25, 0.535, 23.344], [2.493, 7.193, 22.855], [9.896, 7.557, 17.39], [0.749, 1.906, 24.815], [2.199, 3.44, 17.614], [7.53, 4.745, 19.483], [8.753, 6.095, 16.431], [2.5, 1.944, 22.861], [8.07, 3.052, 20.472], [9.467, 1.612, 20.673], [2.498, 3.199, 24.444], [0.978, 10.116, 17.145], [7.878, 4.498, 17.55], [2.374, 1.937, 20.785], [6.0, 4.664, 23.051], [5.999, 7.19, 22.857], [6.231, 1.848, 20.653], [4.146, 6.132, 21.064], [0.417, 2.818, 19.684], [2.562, 3.83, 20.385], [7.75, 0.532, 23.342], [0.748, 5.784, 23.339], [4.377, 9.938, 17.166], [4.602, 5.286, 16.921], [7.749, 1.905, 24.811], [0.75, 0.534, 23.342], [6.004, 6.097, 19.204], [7.751, 5.781, 23.34], [9.502, 7.19, 22.857], [5.998, 8.447, 24.439], [2.5, 9.918, 23.052], [9.834, 9.438, 11.776], [7.658, 5.928, 21.25], [4.71, 8.869, 12.542], [6.039, 3.28, 16.176], [1.243, 9.069, 14.303], [5.793, 3.465, 19.514], [4.053, 4.776, 19.004], [4.948, 7.569, 16.997], [7.966, 9.516, 18.014], [10.426, 0.879, 10.219], [9.944, 0.446, 14.337], [3.544, 7.513, 11.217], [2.604, 1.0, 19.02], [1.787, 4.181, 14.902], [6.28, 6.709, 13.138], [2.41, 7.519, 16.408], [0.57, 8.203, 20.011], [1.346, 6.967, 14.415], [3.316, 10.459, 14.736], [5.677, 8.572, 18.949]]}, "run_times": ["melt and quench of 2 cells with the learned potential PET-MAD, 64 runs (164 atoms): 2,146 to 8,077 s each on 4 vCPUs (AMD EPYC, Intel Xeon).", "r²SCAN relaxation, 128 runs (164 atoms): 296 to 2,464 s each on 16 vCPUs (AMD EPYC, Intel Xeon).", "HSE06 single point, 4 runs (164 atoms): 992 to 1,272 s each on 16 vCPUs (Intel Xeon)."]}